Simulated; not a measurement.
{"formula": "Ti5Ge3", "space_group": "P6_3/mcm", "property": "relaxed structure and ground state", "method": {"name": "vdW-DF-cx", "program": "VASP 6.6.1", "in_general": "The crystal is relaxed with density functional theory in VASP, a plane-wave PAW code, using vdW-DF-cx, a nonlocal van der Waals functional, with spin. DFT starts from a learned potential's guess (PET-MAD or PET-OMat) where that lies near the starting structure, and from the starting structure too where the guess goes far. A few collinear magnetic orders are tried wherever a moment survives, and the relaxation keeps the starting symmetry unless such an order lowers it. All this is at 0 K, for perfectly ordered crystals, without zero-point energy, spin–orbit coupling or a Hubbard U. VASP gives the energies, forces and stresses, and our own optimiser moves the atoms and the cell, with the stress corrected for the finite cutoff."}, "structure": {"cell": {"a": 7.509, "c": 5.152}, "sites": [["Ti", "4d", "1/3", "2/3", 0], ["Ti", "6g", 0.2498, 0, 0.25], ["Ge", "6g", 0.6102, 0, 0.25]], "relaxed_in": "vdW-DF-cx", "starting_structure": "a measured one from the Crystallography Open Database", "before_relaxation": {"space_group": "P6_3/mcm", "cell": {"a": 7.537, "c": 5.223}, "sites": [["Ti", "4d", "1/3", "2/3", 0], ["Ti", "6g", 0.23, 0, 0.25], ["Ge", "6g", 0.6, 0, 0.25]]}}, "values": {"volume_Å3_per_atom": 15.72, "density_g_per_cm3": 6.04, "formation_energy_eV_per_atom": -0.759, "band_gap_eV": 0.0, "magnetic_order": "none"}, "measured": ["Measured at an unlisted temperature: a = 7.537 Å and c = 5.223 Å (Journal of Metals 3, 772, 1951; COD 1539020). The relaxed volume is 2.1% smaller. In the measured cell, the relaxed fractional coordinates put every atom within 0.15 Å of its measured place."], "notes_on_the_results": {"notes": ["Relaxed Ti₅Ge₃: space group P6_3/mcm, 16 atoms in the primitive cell, 15.72 Å³ per atom, 6.04 g/cm³", "Neighbours: Ti1 has 8 Ti (2 at 2.58 and 6 at 3.14 Å) and 6 Ge at 2.65 Å. Ti2 has 5 Ge (2 at 2.57, 1 at 2.71 and 2 at 2.78 Å) and 10 Ti (4 at 3.14, 4 at 3.19 and 2 at 3.25 Å). Ge has 9 Ti at 2.57 to 2.78 Å and 2 Ge at 3.06 Å.", "Formation energy: −0.759 eV per atom, from ω-Ti (space group P6/mmm; vdW-DF-cx puts this form 14 meV per atom lower than hcp Ti) and Ge (space group Fd-3m).", "Magnetism: no moments. No lower state came from starting with parallel spins.", "Band gap (vdW-DF-cx): none, so it is a metal. The density of states at the Fermi level, averaged over about 0.1 eV, is 0.60 per eV per atom."]}, "run_times": {"this_calculation": ["VASP, vdW-DF-cx single point, 4 runs (16 atoms): from 93 s (150 k-points, light settings) to 3.5 min (216 k-points) on 32 vCPUs, summing to 9.5 min.", "The learned potential PET-OMat, finite-difference Hessian to precondition DFT's relaxation, 2 runs (16 atoms): 10 to 13 s each on 4 vCPUs (AMD EPYC).", "VASP, vdW-DF-cx relaxation, 2 runs (16 atoms): 6.1 min (96 k-points, 4 steps) and 9.2 min (216 k-points, 3 steps) on 32 vCPUs.", "VASP, vdW-DF-cx single point with band energies (16 atoms, 216 k-points, bands at 68 k-points): 6.2 min on 32 vCPUs (Intel Xeon).", "Together these used 17 vCPU-hours."]}}